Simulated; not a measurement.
{"formula": "K2NaHoCl6", "space_group": "P2_1/c", "property": "orbital make-up of the electronic states", "method": {"name": "r²SCAN+rVV10, with Löwdin's projections of the states", "program": "our DFT code", "known_error": "In our tests on 61 crystals, our DFT code and VASP agreed within 0.05 eV on a centre and 1 point on a share nine times in ten, but another choice of orbitals often changes a share by 10 to 60% of itself, and typically moves a centre by 0.1 eV, or by 0.3 for an early metal's d and 0.7 for a metal's p."}, "notes": ["Our DFT code projects the states on free atoms' orbitals, made orthogonal by Löwdin's method, and our own script averages over energy, so counts and shares are approximate.", "A shell's centre is the mean energy of the middle 80% of its filled states, over all its element's atoms, and its marks are the means around their 10% and 90% points. Its count includes its share of the bonds, so a formally empty shell has one too.", "Energies are from the valence-band top, and states are counted down to −17 eV. A shell may have gaps between its marks, so its centre is a mean and needn't be a level. Weight in a distant band can pull a mark far out, and the centre too.", "The shares of the highest filled and the lowest empty state are means over any states that are degenerate with them. Those within 0.3 eV can differ, since a flatter band nearby can outweigh that state.", "The rest of the states lies in shells that aren't named, such as most elements' outer s, or in no orbital, as between the atoms. Most metals' empty p shells aren't projected on, so their neighbours' counts and shares take in part of that weight.", "The d shell of Ho is wide enough to take in part of the neighbours' states, so its weight in the filled states can be too high.", "The remaining notes are on the crystal's structure and ground state.", "Ho is calculated as trivalent, with its 4f electrons held in the core, so their moment and levels are left out. Its PAW file is pslibrary's, regenerated with an added f projector that was set by agreement with VASP.", "The gap in r²SCAN+rVV10 is usually too narrow, but the 4f levels that are left out, above all Pr's and Tb's, can really lie inside a wide gap, and make the real one narrower still."], "caution": "The crystal's structure or ground state is in some doubt; see the notes after the results.", "values": {"filled_shells": {"K 3p": {"electrons_per_atom": 6.0, "centre_eV": -10.82, "lower_mark_eV": -10.9, "upper_mark_eV": -10.8}, "Ho 5d": {"electrons_per_atom": 1.7, "centre_eV": null, "lower_mark_eV": null, "upper_mark_eV": -1.0}, "Cl 3p": {"electrons_per_atom": 5.6, "centre_eV": -0.83, "lower_mark_eV": -1.8, "upper_mark_eV": -0.1}}, "shares_within_0.3_eV_of_the_valence_band_top_percent": {"Cl 3p": 99, "the rest": 1}, "shares_within_0.3_eV_of_the_conduction_band_bottom_percent": {"Ho 5d": 79, "Cl 3p": 10, "the rest": 11}, "shares_of_the_highest_filled_state_percent": {"Cl 3p": 99, "the rest": 1}, "shares_of_the_lowest_empty_state_percent": {"Ho 5d": 76, "Cl 3p": 10, "the rest": 14}}, "structure": {"cell": {"a": 7.079, "b": 7.51, "c": 12.379, "beta": 124.17}, "sites": [["K", "4e", 0.2231, 0.0758, 0.7491], ["Na", "2a", 0, 0, 0], ["Ho", "2d", 0.5, 0, 0.5], ["Cl", "4e", 0.1491, 0.1892, 0.4505], ["Cl", "4e", 0.2649, 0.7059, 0.4488], ["Cl", "4e", 0.3561, 0.0258, 0.255]], "relaxed_in": "r²SCAN+rVV10", "starting_structure": "a calculated one from the Alexandria database"}, "ground_state": {"method": "r²SCAN+rVV10", "program": "our DFT code", "energy_above_hull_meV_per_atom": 9, "magnetic_order_without_4f_moments": "none"}, "notes_on_the_results": {"notes": ["Part of Ho 5d lies far down, among the s bands, which pull its lower mark down to −13.0 eV, and can pull its centre too, which comes out at −3.14 eV, so neither is given as a value.", "The highest energy at which K 3p holds most of the states is −10.72 eV, and the next band begins 8.25 eV above that.", "The remaining notes are on the crystal's structure and ground state.", "Learned potentials relaxed some other structures of this formula and put them higher, and DFT didn't calculate them, so one may still be lower."]}, "run_times": {"this_property": ["Our DFT code, r²SCAN+rVV10 single point with density of states (20 atoms, 48 k-points, 384-point k-mesh for the density of states): 74 s on 16 vCPUs (Intel Xeon)."]}}